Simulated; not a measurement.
{"property": "cleavage", "host": "PdSi", "host_structure": "MnP-type", "plane": "(1 0 0)", "series": ["The cleavage of MnP-type PdSi", "The cleavage of MnP-type crystals on (1 0 0)"], "definition": "The work of separation is the energy to part the crystal at a cut, per unit area, and so is the sum of the two new faces' energies. The rigid one moves the two sides apart with no atom relaxed, and the traction is its slope with the opening. The rigid values are those of the cut that is given, which of those that were tried is the weakest rigidly, without spin. The relaxed ones are those of the slab's own cut, which relaxes lower, and to which any reconstruction, or start that names no cut, belongs. The lowest work also counts any wider cell that was searched. Griffith's toughness is the stress intensity at which a sharp mode-I crack on this plane releases the lowest work, by anisotropic elasticity in plane strain. It is given as a range over the directions of the crack's front. It leaves out lattice trapping and plastic flow, so a ductile metal's real toughness is far higher. The z axis is the plane's normal, so a slab's upper face is (1 0 0).", "method": "r²SCAN in VASP 6.6.1 (a patched build), on 24 atoms that are 16.7 Å thick, in a cell of 3.45 × 6.13 Å, with about 12.5 Å of vacuum once they're apart. The learned potential PET-MAD ranked 8 cuts of the plane's own cell, and searched the lowest for other forms, in 136 relaxations from shakes and bursts of heat. It searched 3 doubled cells likewise, for reconstructions and stepped cuts, in 1128 more. r²SCAN then relaxed the starts that are listed, and every value and structure here is DFT's. No atom was added or removed, and a reconstruction of a longer period would be missed. Proposed forms in which a layer peels off were left out, since in a metastable crystal they begin another phase. So were clean faces on which the search's heat or hard shakes had put an atom on another element's site, or sunk one metal below another, which takes diffusion. The slab's middle, with 6 of its atoms, was held as in the crystal. The rest was relaxed on 24 k-points, and the energy is on 72 k-points, with Methfessel–Paxton smearing of 0.2 eV and, where its faces differ, a dipole correction. A relaxation had that only if the slab has a gap and its two vacuum levels differ by over 1 eV. The closed cell has the same points in the plane, and its cut was opened by lengthening its third vector, with fewer points along that as it opens, which can move the curve's tail by up to 3% of the work. All values are from plane waves to 600 eV and the PAW datasets Pd_sv_GW and Si. Stresses were corrected for the basis's Pulay stress. Moments, parallel on each face, were tried on any d elements among the atoms that lose bonds. A magnetic state is given if it's over 4 meV lower, so where moments are just setting in, a traction can be too high by a few per cent of the peak. PBEsol, RPBE and r²SCAN+rVV10 repeated the key energies, and the traction at r²SCAN's peak, as single points on its structures, strained to their own lattices, but for r²SCAN+rVV10, which is on r²SCAN's. The other functionals had the starting moments of r²SCAN's magnetic states, and tried no others. Bader's charges are from critic2. Neighbours are listed out to 2.97 Å, or to 1.22 times the nearest one's distance if that is more, and gaps are those on the k-mesh. There is no spin–orbit coupling, zero-point motion or temperature.", "known_errors": "The main method missed its check against published measurements, most of them taken from abstracts or at second hand: Griffith's toughness was off by 64% (1.3 MPa√m) at the median of 12 measured planes of metallic crystals, and too low in 9, as plastic flow adds to the real one, and the order was right in 60% of the pairs whose measurements differ by over 30%. The plane of lowest toughness was one that is seen to cleave most readily in 36 of 47 crystals. In a sample of planes, a finer k-mesh or a thicker slab moved the work by under 1%, but by 3% where a face reconstructs deeply. Single points in a second code, our DFT code, on the same structures gave most works within 2%, and all within about 4%. With dispersion a slab still attracts its images: twice the vacuum raised such functionals' works by up to 0.013 J/m², which is 3% of a layered crystal's. A harder search of the wider cells was then added wherever a wider form competes, except in metallic elements, but such a plane may have a still lower one. The traction is that of the cut of the lowest rigid work, and on the learned potential another cut's peak is over 10% lower in 4% of planes.", "rigid_work_of_separation_J_per_m2": {"r2SCAN": 3.58, "PBEsol": 3.83, "RPBE": 2.8, "r2SCAN+rVV10": 4.13}, "relaxed_work_of_separation_J_per_m2": {"r2SCAN": 3.2, "PBEsol": 3.46, "RPBE": 2.52, "r2SCAN+rVV10": 3.72}, "relaxed_work_of_separation_in_a_wider_cell_J_per_m2": {"r2SCAN": 3.0, "PBEsol": 3.39, "RPBE": 2.41, "r2SCAN+rVV10": 3.54}, "agreement_on_the_lowest_work": "The methods span 1.13 J/m², or 37% of their mean size.", "peak_traction_GPa": {"r2SCAN": 25.4, "PBEsol": 27.1, "RPBE": 21.8, "r2SCAN+rVV10": 26.8}, "agreement_on_the_traction": "The methods span 5.3 GPa, or 21% of their mean size.", "opening_at_the_peak_r2SCAN_ang": 0.6, "Griffith_toughness_r2SCAN_MPa_sqrt_m": [0.77, 0.85], "stiffness_along_the_normal_r2SCAN_GPa": 261, "cut": {"bonds_broken_in_the_cell": "2 Pd–Si of 2.44 Å, 4 Pd–Si of 2.59 Å, 2 Pd–Pd of 2.88 Å", "outermost_atoms": "1 Si on both faces", "gap_between_its_atomic_planes_ang": 0.83, "bonds_broken_per_nm2": 37.8, "rigid_work_per_broken_bond_r2SCAN_eV": 0.59}, "perfect_crystal_r2SCAN": {"space_group": "Pnma (62)", "conventional_cell_to_which_the_indices_refer": {"a_ang": 5.58, "b_ang": 3.454, "c_ang": 6.128}, "atoms": [{"element": "Si", "neighbours_ang": "1 Pd at 2.437, 2 Pd at 2.465, 1 Pd at 2.528, 2 Pd at 2.593, 2 Si at 2.762", "bader_charge_e": 0.67}, {"element": "Pd", "neighbours_ang": "1 Si at 2.437, 2 Si at 2.465, 1 Si at 2.528, 2 Si at 2.593, 2 Pd at 2.882, 2 Pd at 2.911", "bader_charge_e": -0.67}]}, "starts_on_the_coarser_mesh_r2SCAN": [{"start": "the rigid cut", "cut": {"bonds_broken_in_the_cell": "2 Pd–Si of 2.44 Å, 4 Pd–Si of 2.59 Å, 2 Pd–Pd of 2.88 Å", "outermost_atoms": "1 Si on both faces", "gap_between_its_atomic_planes_ang": 0.83}, "work_J_per_m2": 3.34}, {"start": "the rigid cut", "cut": {"bonds_broken_in_the_cell": "1 Pd–Si of 2.44 Å, 2 Pd–Si of 2.47 Å, 1 Pd–Si of 2.53 Å, 2 Pd–Si of 2.59 Å, 2 Si–Si of 2.76 Å, 2 Pd–Pd of 2.88 Å", "outermost_atoms": "2 Pd on the upper face and 1 Si on the lower", "gap_between_its_atomic_planes_ang": 0.97}, "work_J_per_m2": 3.74}, {"start": "the rigid cut", "work_J_per_m2": 3.74}, {"start": "the potential's lowest", "cut": {"bonds_broken_in_the_cell": "1 Pd–Si of 2.44 Å, 2 Pd–Si of 2.47 Å, 1 Pd–Si of 2.53 Å, 2 Pd–Si of 2.59 Å, 2 Si–Si of 2.76 Å, 2 Pd–Pd of 2.88 Å", "outermost_atoms": "2 Pd on the upper face and 1 Si on the lower", "gap_between_its_atomic_planes_ang": 0.97}, "work_J_per_m2": 3.34}, {"start": "the potential's lowest", "work_J_per_m2": 3.2, "ended": "as the one given"}, {"start": "a shake of the best", "work_J_per_m2": 3.2}, {"start": "the potential's lowest", "cells": 2, "work_J_per_m2": 3.0, "ended": "as the one given"}, {"start": "the potential's lowest", "cells": 2, "work_J_per_m2": 3.06}], "relaxed_slab_r2SCAN": {"its_own_cut": {"bonds_broken_in_the_cell": "2 Pd–Si of 2.53 Å, 4 Pd–Si of 2.59 Å, 2 Si–Si of 2.76 Å, 2 Pd–Pd of 2.88 Å, 2 Pd–Pd of 2.91 Å", "outermost_atoms": "1 Pd on both faces", "shape": "the sides interlock by 0.03 Å"}, "work_function_eV": 5.11, "outermost_atoms_of_either_face": [{"element": "Si", "depth_ang": 0.0, "moved_outwards_ang": 0.09, "moved_sideways_ang": 0.1, "neighbours_ang": "1 Pd at 2.470, 1 Pd at 2.503, 2 Si at 2.541, 2 Pd at 2.708", "bader_charge_e": 0.31}, {"element": "Si", "depth_ang": 0.07, "moved_outwards_ang": 0.84, "moved_sideways_ang": 1.1, "neighbours_ang": "2 Pd at 2.525, 2 Si at 2.541, 2 Pd at 2.647", "bader_charge_e": 0.3}, {"element": "Pd", "depth_ang": 0.35, "moved_outwards_ang": -1.26, "moved_sideways_ang": 1.94, "neighbours_ang": "1 Si at 2.436, 1 Si at 2.470, 2 Si at 2.525, 1 Pd at 2.795, 2 Pd at 2.844", "bader_charge_e": -0.42}, {"element": "Pd", "depth_ang": 1.92, "moved_outwards_ang": -0.04, "moved_sideways_ang": 0.01, "neighbours_ang": "1 Si at 2.394, 2 Si at 2.437, 2 Si at 2.708, 3 Pd at 2.843, 2 Pd at 2.856", "bader_charge_e": -0.56}, {"element": "Pd", "depth_ang": 2.04, "moved_outwards_ang": -0.12, "moved_sideways_ang": 0.06, "neighbours_ang": "3 Si at 2.487, 1 Si at 2.503, 2 Si at 2.647, 2 Pd at 2.792, 2 Pd at 2.856", "bader_charge_e": -0.62}], "structure": {"cell_ang": [[3.454, 0.0, 0.0], [0.0, 6.128, 0.0], [0.0, 0.0, 29.3]], "atoms_ang": ["Si -0.863 -3.483 9.942", "Si -2.590 -0.444 10.857", "Pd -4.317 -3.342 7.511", "Pd -0.863 -1.906 11.869", "Si -0.863 -5.787 7.159", "Si -2.590 -1.521 7.232", "Pd -2.590 -4.970 9.078", "Pd -0.863 -1.112 9.196", "Si -0.863 -3.508 15.618", "Si -2.590 -0.444 16.444", "Pd -2.590 -4.244 11.825", "Pd -0.863 -1.885 17.446", "Si -0.863 -5.684 12.828", "Si -2.590 -2.620 13.654", "Pd -2.590 -4.957 14.620", "Pd -0.863 -1.172 14.652", "Si -0.863 -4.608 22.040", "Si -2.590 -0.342 22.113", "Pd -2.590 -4.223 17.402", "Pd 0.864 -2.787 21.761", "Si -0.863 -5.684 18.415", "Si -2.590 -2.646 19.329", "Pd -2.590 -5.016 20.076", "Pd -0.863 -1.159 20.193"]}}, "slab_in_the_wider_cell_r2SCAN": {"cell": "6.13 × 6.91 Å", "sort": "a reconstruction of the same cut", "work_function_eV": 4.93, "outermost_atoms_of_either_face": [{"element": "Si", "depth_ang": 0.0, "neighbours_ang": "1 Si at 2.386, 1 Pd at 2.470, 1 Pd at 2.513, 1 Si at 2.517, 1 Pd at 2.536", "bader_charge_e": 0.22}, {"element": "Si", "depth_ang": 0.44, "neighbours_ang": "1 Si at 2.437, 1 Pd at 2.453, 1 Si at 2.517, 1 Pd at 2.520, 1 Pd at 2.611, 1 Si at 2.836", "bader_charge_e": 0.26}, {"element": "Si", "depth_ang": 0.52, "neighbours_ang": "1 Si at 2.437, 1 Pd at 2.438, 1 Pd at 2.481, 1 Pd at 2.525, 1 Pd at 2.609", "bader_charge_e": 0.53}, {"element": "Pd", "depth_ang": 0.77, "neighbours_ang": "1 Si at 2.443, 1 Si at 2.470, 1 Si at 2.481, 1 Si at 2.522, 1 Pd at 2.719, 1 Pd at 2.849, 1 Pd at 2.963", "bader_charge_e": -0.41}, {"element": "Pd", "depth_ang": 0.85, "neighbours_ang": "1 Si at 2.438, 1 Si at 2.471, 1 Si at 2.536, 1 Si at 2.611, 1 Si at 2.658, 1 Pd at 2.798, 1 Pd at 2.848, 1 Pd at 2.870, 1 Pd at 2.963", "bader_charge_e": -0.45}], "structure": {"cell_ang": [[0.0, 6.128, 0.0], [-6.909, 0.0, 0.0], [0.0, 0.0, 29.3]], "atoms_ang": ["Si -0.896 -3.495 9.960", "Si -2.607 -0.519 10.835", "Pd -3.985 -3.233 7.420", "Pd -0.866 -1.900 11.847", "Si -0.247 -5.832 7.091", "Si -2.594 -1.228 7.547", "Pd -2.631 -5.040 9.158", "Pd -0.687 -1.124 9.125", "Si -0.863 -3.509 15.618", "Si -2.590 -0.445 16.444", "Pd -2.593 -4.250 11.831", "Pd -0.860 -1.879 17.440", "Si -0.863 -5.684 12.828", "Si -2.590 -2.620 13.654", "Pd -2.590 -4.957 14.620", "Pd -0.863 -1.172 14.652", "Si -0.859 -4.901 21.725", "Si -3.206 -0.297 22.181", "Pd -2.587 -4.229 17.424", "Pd 0.532 -2.896 21.851", "Si -0.846 -5.610 18.436", "Si -2.557 -2.634 19.311", "Pd -2.766 -5.005 20.146", "Pd -0.822 -1.089 20.114", "Si 2.613 -3.463 9.912", "Si 0.875 -0.377 10.880", "Pd -1.026 -3.373 7.496", "Pd 2.593 -1.905 11.855", "Si 4.280 -5.147 6.647", "Si 0.865 -1.871 7.165", "Pd 0.860 -4.870 9.058", "Pd 2.344 -1.163 9.084", "Si 2.591 -3.509 15.618", "Si 0.864 -0.445 16.444", "Pd 0.872 -4.221 11.817", "Pd 2.583 -1.908 17.454", "Si 2.591 -5.684 12.828", "Si 0.864 -2.620 13.654", "Pd 0.864 -4.957 14.620", "Pd 2.591 -1.172 14.652", "Si 2.591 -4.258 22.106", "Si -0.825 -0.982 22.624", "Pd 0.862 -4.224 17.417", "Pd 4.482 -2.756 21.776", "Si 2.580 -5.752 18.391", "Si 0.842 -2.666 19.360", "Pd 1.111 -4.966 20.187", "Pd 2.596 -1.259 20.214"]}}, "run_times": ["r²SCAN relaxation of the crystal, in VASP (8 atoms): 1,084 s on 32 vCPUs (AMD EPYC).", "a search of cuts and their faces on the learned potential PET-MAD (24 atoms): 428 s on 16 vCPUs (AMD EPYC).", "r²SCAN relaxation of a slab, in VASP, 10 runs (24 to 48 atoms): 768 to 6,529 s each on 32 vCPUs (AMD EPYC, Intel Xeon).", "r²SCAN trial of moments, in VASP, 2 runs (24 to 48 atoms): 599 to 1,928 s each on 32 vCPUs (AMD EPYC).", "r²SCAN relaxation of a slab, from a shake, in VASP (24 atoms): 1,239 s on 32 vCPUs (Intel Xeon).", "r²SCAN single point of a slab, in VASP, 7 runs (24 to 48 atoms): 287 to 4,250 s each on 32 vCPUs (AMD EPYC, Intel Xeon).", "r²SCAN single point of the closed cell, in VASP (24 atoms): 455 s on 32 vCPUs (AMD EPYC).", "r²SCAN single point of a partly opened cut, in VASP, 10 runs (24 atoms): 343 to 638 s each on 32 vCPUs (AMD EPYC, Intel Xeon).", "PBEsol relaxation of the crystal, in VASP (8 atoms): 204 s on 32 vCPUs (AMD EPYC).", "PBEsol single point of the closed cell, in VASP (24 atoms): 305 s on 32 vCPUs (AMD EPYC).", "PBEsol single point of a slab, in VASP, 4 runs (24 to 48 atoms): 393 to 2,225 s each on 32 vCPUs (AMD EPYC).", "PBEsol single point of a partly opened cut, in VASP (24 atoms): 300 s on 32 vCPUs (AMD EPYC).", "RPBE relaxation of the crystal, in VASP (8 atoms): 256 s on 32 vCPUs (AMD EPYC).", "RPBE single point of the closed cell, in VASP (24 atoms): 185 s on 32 vCPUs (Intel Xeon).", "RPBE single point of a slab, in VASP, 4 runs (24 to 48 atoms): 407 to 2,519 s each on 32 vCPUs (AMD EPYC, Intel Xeon).", "RPBE single point of a partly opened cut, in VASP (24 atoms): 360 s on 32 vCPUs (AMD EPYC).", "r²SCAN+rVV10 single point of the closed cell, in VASP (24 atoms): 385 s on 32 vCPUs (Intel Xeon).", "r²SCAN+rVV10 single point of a slab, in VASP, 4 runs (24 to 48 atoms): 660 to 3,099 s each on 32 vCPUs (AMD EPYC).", "r²SCAN+rVV10 single point of a partly opened cut, in VASP (24 atoms): 695 s on 32 vCPUs (AMD EPYC).", "a search of faces in a wider cell on the learned potential PET-MAD, 6 runs (48 atoms): 398 to 1,178 s each on 16 vCPUs (AMD EPYC, Intel Xeon).", "r²SCAN phonons and stiffness of the unstrained crystal, in VASP (32 atoms): 8,674 s on 32 vCPUs (AMD EPYC)."]}